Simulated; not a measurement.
{"material": "NbAl₃ on ZnO(000-1)", "family": "contacts to zinc oxide and gallium oxide", "design": {"semiconductor": "ZnO", "face": "(000-1)", "contact": "NbAl3"}, "name": "NbAl₃ on ZnO(000-1)", "semiconductor": "ZnO", "semiconductor_face": "(000-1)", "contact": "NbAl3", "contact_structure": "D0₂₂", "contact_space_group": "I4/mmm", "spin": "none, so any magnetic order is left out", "terminating_element": null, "segregated_element": null, "method": "Periodic cells of alternating semiconductor and contact, each with two interfaces and its own orientation of the contact, which takes the strain. The learned potential PET-MAD chose each cell's endings and arrangement. Our DFT code then relaxed all but the semiconductor's middle in r²SCAN (PAW, 480 eV). A barrier joins r²SCAN's Fermi level to the bulk's HSE06 band edges through the electrostatic potential in that middle, with spin–orbit coupling in the valence edge. It is the named face's, and the interface energy is the mean of that face's and the opposite one's. The interface energy is against the bulk semiconductor and the strained contact, whose strain energy is the learned potential's, at the chemical potentials given, which are in the middle of any range that is left free, and against the pure element for any added atoms. That with no reservoir has each cell at the potentials that favour it least, of those that the two crystals allow. A relaxation has settled once its forces are under 0.12 eV/Å and the next step promises under 0.03 eV, or once they are under 0.35 eV/Å and two steps have gained under 0.03 eV.", "check_against_measurements": {"summary": "This method failed its comparison with measurements on such contacts. Against published electron barriers of 28 contacts on ZnO and β-Ga₂O₃, it was 0.57 eV off (root mean square), and 0.28 eV too low on average. The difference between two contacts was 0.75 eV off, which is worse than the 0.25 eV of predicting none, as it makes barriers vary with the metal far more than measured ones do. Compounds and interface energies are unchecked. That comparison came before the search was made to favour stoichiometric faces, and a rerun of most of its cases was still worse than predicting none. The calculated gaps of ZnO and β-Ga₂O₃ are only 2.50 and 4.19 eV, against a measured 3.35 (as quoted in Allen's thesis, University of Canterbury, 2008) and 4.88 (as quoted by Mock et al., Physical Review B 96, 245205, 2017), so hole barriers are probably too low. So these values are this method's, and aren't known to be a real contact's.", "properties": {}}, "notes": ["on this polar face the barrier is rough, as the potential's slope in the semiconductor's middle is followed in a straight line to the face", "every interface is clean and at 0 K; the search lets the outer 3 to 4 Å of each crystal mix, which for a reactive metal can take up most or all of the contact, as that may be only 11 Å thick", "the search is short and can miss the lowest arrangement, and the barriers have no image lowering or band bending", "the k-mesh is shifted to leave out the zone's centre, so states at a band's very edge aren't sampled; a negative barrier means that the Fermi level lies in the band, and its size is rough", "VASP supplied the band edges' small steps from the k-mesh to the true extrema, and the spin–orbit shift", "in choosing the cells, any more or less O than a stoichiometric face has was priced at whichever end of the semiconductor's range of chemical potentials favours it least", "the search could add or remove outer atoms, so the element that meets the contact needn't be the one that usually ends this face"], "caution": "Some of these results are doubtful; see the notes after them.", "electron_barrier_eV": -0.04, "hole_barrier_eV": 2.53, "hse06_band_gap_eV": 2.5, "interface_energy_J_per_m2": -2.89, "interface_energy_with_no_reservoir_J_per_m2": -0.28, "values_are": "means over the cells", "cells_without_a_result": 0, "barrier_standard_error_eV": 0.85, "barrier_standard_error_is": "from these cells' scatter", "chemical_potentials_against_the_elements_eV": {"Zn": -1.64, "O": -1.64, "Nb": -0.96, "Al": -0.32}, "cells": [{"contact_face": "(001)", "contact_strains_percent": [3.5, -0.4], "area_angstrom2": 45.4, "formula": "Al31Nb9O48Zn40", "electron_barrier_eV": -0.88, "hole_barrier_eV": 3.38, "interface_energy_J_per_m2": -2.73, "rough_electron_barrier_at_the_opposite_face_eV": 0.4, "depth_of_the_deepest_atom_whose_bonding_differs_from_the_bulks_angstrom": 5.1, "k_mesh": [6, 4, 1], "largest_force_eV_per_angstrom": 0.047, "relaxation_settled": true, "thickest_mixed_layer_angstrom": 0.8, "contact_atoms": 40, "contact_atoms_over_3.6_angstrom_from_the_semiconductors": 20, "structure_from_the_learned_potential": {"lattice_angstrom": [[4.858, 2.805, 0.0], [-6.478, 5.61, 0.0], [2.922, -1.255, 37.225]], "species": ["Al", "Al", "Nb", "Nb", "Nb", "Al", "Al", "Al", "Al", "O", "O", "O", "O", "O", "O", "Al", "Al", "O", "O", "O", "O", "Zn", "Zn", "O", "Zn", "Zn", "Zn", "Zn", "Zn", "Zn", "Zn", "Zn", "O", "O", "O", "O", "O", "Zn", "Zn", "Zn", "Zn", "Zn", "O", "O", "O", "O", "O", "Zn", "Zn", "Zn", "Zn", "Zn", "O", "O", "O", "O", "O", "Zn", "Zn", "Zn", "Zn", "Zn", "O", "O", "O", "O", "O", "Zn", "Zn", "Zn", "Zn", "Zn", "O", "O", "O", "O", "O", "Zn", "Zn", "Zn", "Zn", "Zn", "O", "O", "O", "O", "O", "Zn", "Zn", "Zn", "Zn", "Zn", "O", "O", "O", "O", "O", "O", "Al", "Al", "Al", "Al", "Al", "O", "Nb", "Nb", "Al", "Al", "Al", "Nb", "Al", "Al", "Al", "Al", "Al", "Al", "Nb", "Nb", "Nb", "Al", "Al", "Al", "Al", "Al", "Al", "Al", "Al", "Al"], "cartesian_positions_angstrom": [[3.454, 2.717, -13.935], [-4.156, 4.512, -13.937], [-1.73, 5.941, -13.862], [1.99, 4.966, -13.878], [1.063, 1.262, -13.856], [-0.423, 3.547, -13.8], [-1.4, 7.965, -11.598], [1.713, 3.073, -11.602], [0.004, 5.41, -11.597], [-1.993, 6.075, -11.506], [1.873, 5.007, -11.509], [1.526, 1.245, -11.299], [-4.7, 4.328, -10.964], [-0.097, 3.553, -11.07], [3.595, 3.25, -10.9], [-3.596, 5.735, -10.757], [-1.367, 2.296, -10.701], [-3.265, 5.678, -9.024], [-1.688, 2.64, -8.994], [0.02, 5.599, -7.603], [1.576, 2.772, -7.559], [3.224, 3.799, -7.867], [-0.246, 3.601, -7.733], [-6.469, 5.57, -7.554], [-3.12, 3.789, -7.925], [-1.8, 6.409, -7.779], [-4.669, 6.407, -7.735], [-3.216, 5.575, -5.709], [-1.642, 2.868, -5.707], [0.029, 5.63, -5.501], [-0.01, 0.003, -5.469], [1.618, 2.805, -5.474], [1.642, 0.92, -4.934], [-3.24, 3.754, -4.884], [-1.62, 6.536, -4.929], [3.232, 3.786, -4.951], [-0.0, 3.754, -4.918], [1.619, 0.935, -2.929], [-3.239, 3.74, -2.929], [-1.619, 6.545, -2.929], [3.239, 3.74, -2.929], [0.0, 3.74, -2.929], [-3.239, 5.61, -2.296], [-1.619, 2.805, -2.296], [0.0, 5.61, -2.296], [0.0, 0.0, -2.296], [1.619, 2.805, -2.296], [-3.239, 5.61, -0.316], [-1.619, 2.805, -0.316], [0.0, 5.61, -0.316], [0.0, 0.0, -0.316], [1.619, 2.805, -0.316], [1.619, 0.935, 0.316], [-3.239, 3.74, 0.316], [-1.619, 6.545, 0.316], [3.239, 3.74, 0.316], [0.0, 3.74, 0.316], [1.619, 0.935, 2.296], [-3.239, 3.74, 2.296], [-1.619, 6.545, 2.296], [3.239, 3.74, 2.296], [0.0, 3.74, 2.296], [-3.239, 5.61, 2.929], [-1.619, 2.805, 2.929], [0.0, 5.61, 2.929], [0.0, 0.0, 2.929], [1.619, 2.805, 2.929], [-3.24, 5.606, 4.888], [-1.624, 2.806, 4.888], [-0.004, 5.606, 4.882], [0.001, -0.006, 4.89], [1.618, 2.796, 4.884], [1.62, 0.931, 5.561], [-3.247, 3.736, 5.558], [-1.62, 6.538, 5.56], [3.235, 3.739, 5.543], [0.002, 3.738, 5.551], [3.225, 3.742, 7.485], [0.018, 3.739, 7.492], [-3.27, 3.729, 7.502], [-1.619, 6.524, 7.507], [-4.852, 6.536, 7.509], [-1.619, 2.822, 8.14], [4.843, 2.8, 8.145], [-3.235, 5.592, 8.199], [1.623, 2.796, 8.202], [-0.012, 5.589, 8.238], [-1.597, 2.872, 10.056], [4.801, 2.84, 10.067], [-3.203, 5.537, 10.134], [1.689, 2.762, 10.142], [-0.039, 5.547, 10.179], [3.233, 3.874, 10.78], [-4.88, 6.449, 10.769], [-1.606, 6.601, 10.856], [-3.267, 3.639, 10.854], [0.04, 3.659, 10.946], [2.948, 2.173, 12.573], [-4.715, 6.375, 12.589], [-1.931, 6.912, 12.632], [3.132, 3.98, 12.664], [-3.232, 3.608, 12.697], [0.148, 3.376, 12.753], [-3.101, 5.412, 12.717], [0.136, 0.971, 14.749], [1.241, 4.703, 14.778], [-0.248, 6.945, 14.832], [2.563, 2.322, 14.782], [-1.229, 3.297, 14.982], [-2.621, 5.541, 14.96], [-0.685, 5.152, 16.98], [3.106, 4.198, 16.95], [-4.482, 6.06, 16.954], [-3.123, 3.744, 17.001], [0.68, 2.802, 16.944], [-2.057, 7.458, 16.952], [2.542, 2.333, 19.087], [-0.148, 7.008, 19.109], [-1.218, 3.263, 19.098], [-2.579, 5.609, 19.119], [1.206, 4.668, 19.105], [0.12, 0.923, 19.101], [-2.056, 7.479, 21.257], [-3.096, 3.742, 21.248], [0.663, 2.794, 21.268], [-4.47, 6.078, 21.271], [-0.666, 5.156, 21.258], [3.076, 4.185, 21.255]]}, "structure_relaxed_in_r2scan": {"lattice_angstrom": [[4.858, 2.805, 0.0], [-6.478, 5.61, 0.0], [2.908, -1.262, 37.305]], "species": ["Al", "Al", "Nb", "Nb", "Nb", "Al", "Al", "Al", "Al", "O", "O", "O", "O", "O", "O", "Al", "Al", "O", "O", "O", "O", "Zn", "Zn", "O", "Zn", "Zn", "Zn", "Zn", "Zn", "Zn", "Zn", "Zn", "O", "O", "O", "O", "O", "Zn", "Zn", "Zn", "Zn", "Zn", "O", "O", "O", "O", "O", "Zn", "Zn", "Zn", "Zn", "Zn", "O", "O", "O", "O", "O", "Zn", "Zn", "Zn", "Zn", "Zn", "O", "O", "O", "O", "O", "Zn", "Zn", "Zn", "Zn", "Zn", "O", "O", "O", "O", "O", "Zn", "Zn", "Zn", "Zn", "Zn", "O", "O", "O", "O", "O", "Zn", "Zn", "Zn", "Zn", "Zn", "O", "O", "O", "O", "O", "O", "Al", "Al", "Al", "Al", "Al", "O", "Nb", "Nb", "Al", "Al", "Al", "Nb", "Al", "Al", "Al", "Al", "Al", "Al", "Nb", "Nb", "Nb", "Al", "Al", "Al", "Al", "Al", "Al", "Al", "Al", "Al"], "cartesian_positions_angstrom": [[3.425, 2.707, -14.026], [-4.17, 4.518, -14.005], [-1.764, 5.934, -13.911], [1.989, 4.969, -13.917], [1.022, 1.26, -13.902], [-0.456, 3.549, -13.909], [-1.435, 7.941, -11.644], [1.696, 3.067, -11.637], [-0.022, 5.388, -11.639], [-2.001, 6.077, -11.568], [1.846, 4.982, -11.6], [1.511, 1.242, -11.392], [-4.714, 4.318, -11.027], [-0.097, 3.548, -11.079], [3.584, 3.246, -10.947], [-3.619, 5.734, -10.849], [-1.397, 2.298, -10.773], [-3.294, 5.69, -9.121], [-1.798, 2.676, -9.102], [-0.043, 5.584, -7.643], [1.601, 2.803, -7.576], [3.223, 3.952, -7.764], [-0.269, 3.559, -7.738], [-6.47, 5.601, -7.575], [-3.22, 3.801, -8.096], [-1.869, 6.431, -7.792], [-4.642, 6.416, -7.72], [-3.218, 5.571, -5.712], [-1.623, 2.83, -5.699], [0.033, 5.626, -5.544], [-0.007, -0.01, -5.498], [1.61, 2.796, -5.495], [1.627, 0.918, -4.907], [-3.218, 3.742, -4.897], [-1.608, 6.528, -4.913], [3.233, 3.747, -4.91], [0.007, 3.76, -4.9], [1.619, 0.935, -2.929], [-3.239, 3.74, -2.929], [-1.619, 6.545, -2.929], [3.239, 3.74, -2.929], [0.0, 3.74, -2.929], [-3.239, 5.61, -2.296], [-1.619, 2.805, -2.296], [0.0, 5.61, -2.296], [0.0, 0.0, -2.296], [1.619, 2.805, -2.296], [-3.239, 5.61, -0.316], [-1.619, 2.805, -0.316], [0.0, 5.61, -0.316], [0.0, 0.0, -0.316], [1.619, 2.805, -0.316], [1.619, 0.935, 0.316], [-3.239, 3.74, 0.316], [-1.619, 6.545, 0.316], [3.239, 3.74, 0.316], [0.0, 3.74, 0.316], [1.619, 0.935, 2.296], [-3.239, 3.74, 2.296], [-1.619, 6.545, 2.296], [3.239, 3.74, 2.296], [0.0, 3.74, 2.296], [-3.239, 5.61, 2.929], [-1.619, 2.805, 2.929], [0.0, 5.61, 2.929], [0.0, 0.0, 2.929], [1.619, 2.805, 2.929], [-3.23, 5.608, 4.895], [-1.614, 2.811, 4.897], [0.007, 5.61, 4.89], [0.011, -0.004, 4.897], [1.626, 2.798, 4.892], [1.63, 0.931, 5.561], [-3.238, 3.74, 5.561], [-1.61, 6.539, 5.561], [3.245, 3.741, 5.536], [0.013, 3.742, 5.551], [3.243, 3.75, 7.484], [0.036, 3.757, 7.501], [-3.254, 3.74, 7.515], [-1.6, 6.528, 7.515], [-4.835, 6.536, 7.518], [-1.6, 2.828, 8.137], [4.856, 2.803, 8.154], [-3.214, 5.602, 8.22], [1.641, 2.8, 8.195], [0.005, 5.602, 8.258], [-1.568, 2.881, 10.054], [4.818, 2.846, 10.078], [-3.175, 5.559, 10.159], [1.708, 2.773, 10.131], [0.007, 5.58, 10.21], [3.25, 3.886, 10.779], [-4.866, 6.458, 10.762], [-1.566, 6.622, 10.915], [-3.212, 3.667, 10.862], [0.07, 3.679, 10.919], [2.904, 2.18, 12.55], [-4.739, 6.392, 12.593], [-1.99, 6.91, 12.667], [3.146, 3.97, 12.653], [-3.111, 3.606, 12.705], [0.096, 3.43, 12.732], [-3.136, 5.418, 12.729], [0.112, 0.937, 14.727], [1.202, 4.716, 14.742], [-0.277, 6.946, 14.866], [2.498, 2.326, 14.823], [-1.269, 3.286, 15.01], [-2.685, 5.534, 14.971], [-0.733, 5.139, 16.992], [3.064, 4.186, 16.976], [-4.512, 6.054, 16.984], [-3.174, 3.738, 17.012], [0.651, 2.8, 16.973], [-2.101, 7.439, 16.981], [2.508, 2.333, 19.091], [-0.19, 6.996, 19.12], [-1.26, 3.247, 19.094], [-2.62, 5.595, 19.143], [1.161, 4.662, 19.148], [0.089, 0.915, 19.136], [-2.088, 7.462, 21.269], [-3.14, 3.732, 21.259], [0.62, 2.781, 21.264], [-4.504, 6.068, 21.274], [-0.718, 5.137, 21.273], [3.047, 4.179, 21.28]]}}, {"contact_face": "(112)", "contact_strains_percent": [3.5, -4.3], "area_angstrom2": 54.5, "formula": "Al33Nb9O64Zn54", "electron_barrier_eV": 0.81, "hole_barrier_eV": 1.69, "interface_energy_J_per_m2": -3.05, "rough_electron_barrier_at_the_opposite_face_eV": -1.3, "depth_of_the_deepest_atom_whose_bonding_differs_from_the_bulks_angstrom": 5.4, "k_mesh": [6, 4, 1], "largest_force_eV_per_angstrom": 0.099, "relaxation_settled": true, "thickest_mixed_layer_angstrom": 1.9, "contact_atoms": 42, "contact_atoms_over_3.6_angstrom_from_the_semiconductors": 17, "structure_from_the_learned_potential": {"lattice_angstrom": [[4.858, 2.805, 0.0], [-4.858, 8.415, 0.0], [-0.236, -1.128, 37.823]], "species": ["Al", "Al", "Al", "Nb", "Al", "Al", "Al", "Nb", "Nb", "O", "Al", "Al", "O", "O", "O", "O", "O", "O", "Al", "Al", "Al", "O", "O", "O", "Zn", "O", "Zn", "Zn", "Zn", "Zn", "O", "O", "O", "Zn", "O", "O", "O", "Zn", "Zn", "Zn", "O", "O", "O", "Zn", "Zn", "Zn", "Zn", "Zn", "Zn", "Zn", "Zn", "Zn", "O", "O", "O", "O", "O", "O", "Zn", "Zn", "Zn", "Zn", "Zn", "Zn", "O", "O", "O", "O", "O", "O", "Zn", "Zn", "Zn", "Zn", "Zn", "Zn", "O", "O", "O", "O", "O", "O", "Zn", "Zn", "Zn", "Zn", "Zn", "Zn", "O", "O", "O", "O", "O", "O", "Zn", "Zn", "Zn", "Zn", "Zn", "Zn", "O", "O", "O", "O", "O", "O", "Zn", "Zn", "Zn", "Zn", "Zn", "Zn", "O", "O", "O", "O", "O", "O", "Zn", "Zn", "Zn", "Zn", "Zn", "O", "O", "O", "O", "O", "O", "Al", "Al", "Zn", "Al", "Al", "O", "O", "Al", "Al", "Al", "Al", "Nb", "Nb", "Al", "Al", "Al", "Al", "Al", "Al", "Al", "Al", "Nb", "Nb", "Al", "Al", "Al", "Al", "Al", "Al", "Nb", "Nb"], "cartesian_positions_angstrom": [[3.452, 3.245, -16.441], [-1.388, 6.094, -16.323], [0.938, 7.447, -16.328], [-1.456, 8.932, -16.329], [1.02, 1.858, -16.215], [-1.388, 3.242, -16.172], [-3.814, 7.43, -16.165], [1.034, 4.7, -16.203], [2.778, 3.565, -13.952], [1.034, 4.79, -13.861], [-0.141, 8.944, -13.79], [-3.464, 8.879, -13.6], [0.138, 7.21, -13.282], [-1.699, 4.926, -13.336], [-3.458, 6.978, -13.348], [1.355, 2.348, -13.122], [4.465, 3.017, -13.018], [3.295, 5.333, -13.226], [-0.25, 3.736, -13.136], [1.782, 6.452, -13.108], [-1.685, 6.698, -12.96], [-1.755, 8.712, -12.876], [-0.071, 3.759, -11.308], [1.705, 6.536, -11.248], [4.719, 2.785, -10.993], [-1.702, 6.591, -11.132], [1.563, 2.721, -10.994], [-1.709, 8.54, -10.808], [-1.612, 2.831, -10.397], [-3.226, 5.557, -10.393], [3.1, 3.666, -10.316], [1.456, 0.92, -10.262], [-0.061, 9.368, -10.29], [0.004, 5.659, -10.756], [-1.611, 2.876, -8.321], [0.047, 5.615, -8.896], [-3.172, 5.546, -8.291], [3.168, 3.685, -8.267], [1.554, 0.919, -8.226], [-0.05, 9.331, -8.24], [-1.658, 8.35, -7.628], [1.543, 2.808, -7.587], [4.79, 2.78, -7.605], [-1.433, 6.364, -7.786], [1.47, 6.434, -7.801], [-0.065, 3.98, -7.762], [-3.23, 5.618, -5.347], [-1.632, 8.431, -5.597], [-1.612, 2.815, -5.333], [-0.024, 5.602, -5.738], [0.006, 0.009, -5.604], [1.629, 2.787, -5.572], [-0.004, 9.354, -4.978], [1.617, 0.93, -4.95], [1.597, 6.538, -4.92], [-1.614, 6.568, -4.918], [3.241, 3.741, -4.969], [0.018, 3.742, -4.915], [0.0, 9.35, -2.929], [1.619, 0.935, -2.929], [1.619, 6.545, -2.929], [-1.619, 6.545, -2.929], [3.239, 3.74, -2.929], [0.0, 3.74, -2.929], [-3.239, 5.61, -2.296], [-1.619, 8.415, -2.296], [-1.619, 2.805, -2.296], [0.0, 5.61, -2.296], [0.0, 0.0, -2.296], [1.619, 2.805, -2.296], [-3.239, 5.61, -0.316], [-1.619, 8.415, -0.316], [-1.619, 2.805, -0.316], [0.0, 5.61, -0.316], [0.0, 0.0, -0.316], [1.619, 2.805, -0.316], [0.0, 9.35, 0.316], [1.619, 0.935, 0.316], [1.619, 6.545, 0.316], [-1.619, 6.545, 0.316], [3.239, 3.74, 0.316], [0.0, 3.74, 0.316], [0.0, 9.35, 2.296], [1.619, 0.935, 2.296], [1.619, 6.545, 2.296], [-1.619, 6.545, 2.296], [3.239, 3.74, 2.296], [0.0, 3.74, 2.296], [-3.239, 5.61, 2.929], [-1.619, 8.415, 2.929], [-1.619, 2.805, 2.929], [0.0, 5.61, 2.929], [0.0, 0.0, 2.929], [1.619, 2.805, 2.929], [-3.235, 5.597, 4.902], [-1.65, 8.417, 4.908], [-1.604, 2.797, 4.908], [-0.007, 5.597, 4.897], [0.001, 0.007, 4.904], [1.624, 2.803, 4.916], [-0.004, 9.348, 5.475], [1.598, 0.949, 5.567], [1.62, 6.522, 5.52], [-1.615, 6.536, 5.512], [3.24, 3.74, 5.569], [0.006, 3.738, 5.577], [-0.059, 9.27, 7.429], [1.605, 6.515, 7.473], [-1.625, 6.616, 7.485], [0.009, 3.755, 7.54], [3.288, 3.741, 7.533], [-3.232, 9.303, 7.562], [-1.631, 8.42, 8.107], [-3.233, 5.593, 8.04], [-1.622, 2.802, 8.166], [1.63, 2.817, 8.213], [-0.006, 11.152, 8.188], [-0.003, 5.637, 8.212], [0.12, 10.327, 9.93], [2.055, 2.748, 10.044], [-1.774, 3.419, 10.045], [-3.142, 5.6, 10.015], [-0.587, 5.527, 10.07], [-1.506, 10.116, 10.971], [3.182, 4.526, 11.049], [-1.331, 7.272, 11.203], [-3.979, 8.785, 11.334], [0.832, 3.048, 11.584], [0.791, 5.718, 11.53], [-2.249, 8.701, 11.594], [-0.168, 1.642, 12.057], [0.676, 9.268, 12.151], [1.796, 4.417, 12.22], [-0.253, 6.722, 12.496], [-1.675, 5.852, 13.462], [-2.314, 8.759, 13.458], [-3.91, 8.555, 14.48], [-1.333, 10.024, 14.512], [1.006, 3.037, 14.561], [-1.329, 4.413, 14.617], [1.061, 8.46, 14.655], [3.502, 4.36, 14.674], [-1.454, 7.303, 14.679], [1.216, 5.816, 14.763], [4.211, 3.168, 16.942], [1.8, 7.384, 16.994], [-0.655, 8.796, 16.882], [1.793, 4.547, 16.968], [-3.09, 7.374, 16.86], [-0.645, 3.159, 16.953], [-0.623, 5.963, 16.947], [1.773, 1.765, 16.893], [-2.383, 8.958, 19.199], [0.057, 4.747, 19.244], [-2.369, 6.186, 19.232], [0.068, 1.953, 19.27], [0.042, 7.576, 19.235], [2.481, 3.366, 19.226], [2.482, 6.159, 19.285], [0.058, 10.37, 19.245]]}, "structure_relaxed_in_r2scan": {"lattice_angstrom": [[4.858, 2.805, 0.0], [-4.858, 8.415, 0.0], [-0.285, -1.158, 37.836]], "species": ["Al", "Al", "Al", "Nb", "Al", "Al", "Al", "Nb", "Nb", "O", "Al", "Al", "O", "O", "O", "O", "O", "O", "Al", "Al", "Al", "O", "O", "O", "Zn", "O", "Zn", "Zn", "Zn", "Zn", "O", "O", "O", "Zn", "O", "O", "O", "Zn", "Zn", "Zn", "O", "O", "O", "Zn", "Zn", "Zn", "Zn", "Zn", "Zn", "Zn", "Zn", "Zn", "O", "O", "O", "O", "O", "O", "Zn", "Zn", "Zn", "Zn", "Zn", "Zn", "O", "O", "O", "O", "O", "O", "Zn", "Zn", "Zn", "Zn", "Zn", "Zn", "O", "O", "O", "O", "O", "O", "Zn", "Zn", "Zn", "Zn", "Zn", "Zn", "O", "O", "O", "O", "O", "O", "Zn", "Zn", "Zn", "Zn", "Zn", "Zn", "O", "O", "O", "O", "O", "O", "Zn", "Zn", "Zn", "Zn", "Zn", "Zn", "O", "O", "O", "O", "O", "O", "Zn", "Zn", "Zn", "Zn", "Zn", "O", "O", "O", "O", "O", "O", "Al", "Al", "Zn", "Al", "Al", "O", "O", "Al", "Al", "Al", "Al", "Nb", "Nb", "Al", "Al", "Al", "Al", "Al", "Al", "Al", "Al", "Nb", "Nb", "Al", "Al", "Al", "Al", "Al", "Al", "Nb", "Nb"], "cartesian_positions_angstrom": [[3.469, 3.247, -16.431], [-1.362, 6.132, -16.349], [0.939, 7.459, -16.368], [-1.439, 8.944, -16.326], [1.076, 1.899, -16.258], [-1.358, 3.225, -16.2], [-3.787, 7.417, -16.233], [1.028, 4.728, -16.212], [2.786, 3.569, -13.92], [1.023, 4.786, -13.848], [-0.167, 8.922, -13.809], [-3.452, 8.874, -13.625], [0.116, 7.193, -13.285], [-1.724, 4.905, -13.358], [-3.478, 6.956, -13.36], [1.381, 2.348, -13.102], [4.522, 3.055, -12.992], [3.291, 5.319, -13.178], [-0.263, 3.742, -13.134], [1.76, 6.435, -13.12], [-1.707, 6.682, -12.985], [-1.773, 8.697, -12.85], [-0.074, 3.766, -11.306], [1.688, 6.508, -11.256], [4.715, 2.765, -11.027], [-1.721, 6.558, -11.145], [1.554, 2.69, -11.029], [-1.726, 8.52, -10.831], [-1.617, 2.8, -10.44], [-3.248, 5.535, -10.427], [3.086, 3.634, -10.32], [1.441, 0.904, -10.244], [-0.08, 9.354, -10.286], [-0.014, 5.657, -10.744], [-1.597, 2.873, -8.375], [0.036, 5.623, -8.863], [-3.168, 5.537, -8.334], [3.182, 3.678, -8.292], [1.542, 0.914, -8.239], [-0.04, 9.338, -8.259], [-1.656, 8.36, -7.631], [1.553, 2.803, -7.594], [4.791, 2.774, -7.591], [-1.468, 6.392, -7.827], [1.498, 6.43, -7.783], [-0.05, 3.945, -7.812], [-3.225, 5.624, -5.366], [-1.63, 8.432, -5.603], [-1.617, 2.813, -5.384], [0.01, 5.612, -5.732], [0.003, 0.011, -5.599], [1.627, 2.792, -5.58], [-0.004, 9.355, -4.96], [1.618, 0.932, -4.943], [1.615, 6.554, -4.894], [-1.601, 6.564, -4.926], [3.239, 3.741, -4.949], [0.013, 3.744, -4.922], [0.0, 9.35, -2.929], [1.619, 0.935, -2.929], [1.619, 6.545, -2.929], [-1.619, 6.545, -2.929], [3.239, 3.74, -2.929], [0.0, 3.74, -2.929], [-3.239, 5.61, -2.296], [-1.619, 8.415, -2.296], [-1.619, 2.805, -2.296], [0.0, 5.61, -2.296], [0.0, 0.0, -2.296], [1.619, 2.805, -2.296], [-3.239, 5.61, -0.316], [-1.619, 8.415, -0.316], [-1.619, 2.805, -0.316], [0.0, 5.61, -0.316], [0.0, 0.0, -0.316], [1.619, 2.805, -0.316], [0.0, 9.35, 0.316], [1.619, 0.935, 0.316], [1.619, 6.545, 0.316], [-1.619, 6.545, 0.316], [3.239, 3.74, 0.316], [0.0, 3.74, 0.316], [0.0, 9.35, 2.296], [1.619, 0.935, 2.296], [1.619, 6.545, 2.296], [-1.619, 6.545, 2.296], [3.239, 3.74, 2.296], [0.0, 3.74, 2.296], [-3.239, 5.61, 2.929], [-1.619, 8.415, 2.929], [-1.619, 2.805, 2.929], [0.0, 5.61, 2.929], [0.0, 0.0, 2.929], [1.619, 2.805, 2.929], [-3.228, 5.595, 4.911], [-1.644, 8.415, 4.923], [-1.596, 2.799, 4.92], [0.003, 5.595, 4.903], [0.004, 0.008, 4.907], [1.627, 2.809, 4.924], [0.005, 9.35, 5.459], [1.6, 0.952, 5.547], [1.626, 6.52, 5.515], [-1.606, 6.531, 5.498], [3.246, 3.739, 5.56], [0.012, 3.74, 5.579], [-0.038, 9.285, 7.428], [1.612, 6.515, 7.485], [-1.607, 6.594, 7.489], [0.001, 3.768, 7.564], [3.295, 3.743, 7.541], [-3.23, 9.31, 7.558], [-1.622, 8.418, 8.028], [-3.228, 5.594, 8.008], [-1.621, 2.801, 8.146], [1.635, 2.819, 8.184], [0.006, 11.159, 8.179], [0.007, 5.64, 8.23], [0.143, 10.346, 9.948], [2.05, 2.772, 10.027], [-1.773, 3.414, 10.057], [-3.149, 5.617, 9.997], [-0.596, 5.546, 10.126], [-1.522, 10.084, 10.886], [3.187, 4.505, 10.985], [-1.285, 7.287, 11.22], [-3.978, 8.787, 11.351], [0.832, 3.057, 11.543], [0.821, 5.712, 11.545], [-2.241, 8.7, 11.595], [-0.18, 1.662, 12.053], [0.718, 9.266, 12.152], [1.838, 4.392, 12.215], [-0.182, 6.764, 12.517], [-1.575, 5.859, 13.484], [-2.283, 8.767, 13.459], [-3.912, 8.558, 14.473], [-1.343, 10.048, 14.514], [1.002, 3.034, 14.601], [-1.34, 4.396, 14.622], [1.077, 8.462, 14.673], [3.491, 4.352, 14.682], [-1.484, 7.333, 14.664], [1.221, 5.829, 14.818], [4.188, 3.155, 16.945], [1.777, 7.391, 16.992], [-0.679, 8.797, 16.876], [1.756, 4.531, 16.978], [-3.11, 7.388, 16.865], [-0.668, 3.161, 16.946], [-0.657, 5.968, 16.955], [1.75, 1.76, 16.924], [-2.398, 8.938, 19.2], [0.035, 4.746, 19.233], [-2.408, 6.174, 19.216], [0.039, 1.957, 19.253], [0.027, 7.576, 19.207], [2.458, 3.361, 19.236], [2.456, 6.173, 19.309], [0.026, 10.376, 19.28]]}}], "notes_on_the_results": {"notes": ["in cell 2 one or more of the contact's atoms have at least four O neighbours, as in their oxide, which the mixed layer's thickness can miss; the barrier is that of this reacted interface", "in cells 1 and 2 the two interfaces together hold much more O than the semiconductor's formula gives, as the search could add and remove atoms; a real contact with less O to draw on could have another barrier", "at electron barriers under 0.37 eV the Fermi level is inside r²SCAN's own conduction band, whose electrons may hold the barrier up", "in 1 of its 2 cells the two crystals have mixed, so the interface isn't abrupt: the barrier there is that of the mixed layer found, and not of the contact's own crystal and face, and the interface energy includes the heat of that reaction, as far as this thin cell and short search let it go", "the search could add or remove atoms at the chemical potentials given, as if from a reservoir, and the interface energy includes what that gained; had the two crystals been their only source, with pure elements left over, the same cells would give −0.28 J/m², or less if those elements reacted in turn"]}, "run_times": ["structure search with the learned potential PET-MAD, 2 runs (128 to 160 atoms): 588 to 658 s each on 16 vCPUs (AMD EPYC).", "r²SCAN relaxation in our DFT code, 2 runs (128 to 160 atoms): 184 to 229 s each on 16 vCPUs (Intel Xeon).", "r²SCAN single point in our DFT code (128 atoms): 765 s on 16 vCPUs (Intel Xeon).", "r²SCAN single point in our DFT code (160 atoms): 234 s on 16 vCPUs (Intel Xeon)."]}